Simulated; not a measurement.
{"formula": "CrTiSnO6", "space_group": "P4_2nm", "property": "Mössbauer parameters", "of": {"nucleus": "119Sn"}, "method": {"name": "r²SCAN", "program": "dft", "known_error": "In our tests its isomer shifts missed 27 measured ones by 0.12 mm/s on average, and its splittings were typically a quarter off, and too large for tin(II)."}, "notes": ["The parameters are for atoms at rest. Velocities are for the γ ray of 23.87 keV. They are calculated without the U, on the structure and in the magnetic order that r²SCAN+U gave. The splitting has the sign of eQVzz, for the excited level's tabulated quadrupole moment Q of −132 mb (Stone, IAEA, INDC(NDS)-0833, 2021).", "The hyperfine field rests on the calculated magnetic order, leaves out its orbital and dipolar parts, and isn't given as a value. At Sb in Pd₂MnSb it was 15% too large (Phys. Rev. C 13, OSTI 7362589).", "The isomer shift is against CaSnO₃ or SnO₂, from the density at the nucleus by a straight line that is fitted to the measured shifts of 27 sites. How well it ranks similar crystals hasn't been tested.", "Spin–orbit coupling is left out, which can move the gradients at and beside Sn. In our tests it moved some heavy elements' by next to nothing, and Bi's in Bi₂Se₃ by over half.", "The gradients are those of the magnetic state, whose order, uneven filling of the orbitals or slight distortion can give a site a gradient or an asymmetry that the structure's symmetry forbids.", "The remaining notes are on the crystal's structure and ground state.", "r²SCAN+U can choose the wrong magnetic order, or give one to a crystal that really has none."], "caution": "The crystal's structure or ground state is in some doubt; see the notes after the results.", "values": {"sites": {"Sn": {"isomer_shift_mm_per_s": 0.11, "quadrupole_splitting_mm_per_s": -0.41, "Vzz_1e21_V_per_m2": 4.96, "asymmetry": 0.07, "Vzz_axis": "at right angles to c", "contact_hyperfine_field_T": null}}}, "structure": {"cell": {"a": 4.584, "c": 9.134}, "sites": [["Cr", "2a", 0, 0, 0], ["Ti", "2a", 0, 0, 0.3295], ["Sn", "2a", 0, 0, 0.6675], ["O", "4c", 0.1868, 0.1868, 0.166], ["O", "4c", 0.1991, 0.1991, 0.8433], ["O", "4c", 0.2078, 0.2078, 0.4952]], "relaxed_in": "r²SCAN+U (U = 1 eV on Cr and 1.4 eV on Ti)", "starting_structure": "a calculated one from the Alexandria database"}, "ground_state": {"method": "r²SCAN+U", "program": "dft", "energy_above_hull_meV_per_atom": 67, "magnetic_order": "ferromagnetic", "kind_of_order_is_decided_in_this_method": false}, "notes_on_the_results": {"notes": ["At Sn the calculation gives a contact hyperfine field of +27.2 T, counted as positive along the crystal's net spin moment.", "By Löwdin's projections, Sn's valence shell holds 0.81 s and 1.46 p electrons, of which the p orbital along the axis of Vzz holds 0.47 electrons, and the two across it 0.49 each on average. These counts move charge from anions to cations, so they compare only between sites with like neighbours, and to about 0.03 electron. In our tests an imbalance of under 0.2 electron followed the gradient poorly. In a few test crystals an s electron was worth about +3.6 mm/s of shift, and a p electron −0.4.", "The remaining notes are on the crystal's structure and ground state.", "The magnetic order is undecided, since the lowest states are too close to rank with confidence.", "The gap depends on the order: in r²SCAN+U and on the same k-points, another state, with opposed spins and no net moment, has a gap that is 0.28 eV wider.", "The electrons with a U may settle in several states, and this is the lowest that a search found in this cell.", "In our tests on oxides of tetravalent or pentavalent Cr, so narrow a gap in r²SCAN with a U was typically a quarter of HSE06's. So it may be several times too narrow, though the only one that we could set against measurement was too wide."]}, "run_times": {"this_property": ["r²SCAN single point, 3 runs (18 atoms, spin-polarised): from 30 s (75 k-points) to 64 s (192 k-points) on 4 vCPUs (AMD EPYC), summing to 2.5 min.", "r²SCAN single point with electric field gradients (18 atoms, 192 k-points, spin-polarised): 42 s on 4 vCPUs (AMD EPYC).", "Together these used 13 vCPU-minutes."]}}